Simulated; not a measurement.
{"formula": "C12H8Hg2I4N6", "space_group": "P-1", "property": "band gap", "method": {"name": "HSE06, without phonons or spin–orbit coupling, but for the values that name the coupling", "program": "dft", "known_error": "In our tests on 150 semiconductors to which it gave 1 to 4 eV, HSE06 missed the measured gap by 0.3 eV on average, and was up to about 1 eV too narrow in ionic ones."}, "notes": ["The change that spin–orbit coupling makes to the gap is from HSE06 made self-consistent with it.", "In our tests on 16 gaps under 4 eV, HSE06 with the coupling was 0.2 eV narrower than measured on average, and it can be 1 eV narrower in an ionic crystal.", "Coordinates of k are in the reciprocal axes of the conventional cell."], "values": {"band_gap_eV": 1.98, "gap_type": "indirect", "valence_top_at": "zone-boundary point k = (0, 0, 0.5)", "conduction_bottom_at": "zone-boundary point k = (0.5, 0, 0)", "least_direct_gap_eV": 2.03, "least_direct_gap_at": "zone-boundary point k = (0, 0, 0.5)", "band_gap_with_spin_orbit_eV": 1.81, "least_direct_gap_with_spin_orbit_eV": 1.87}, "structure": {"cell": {"a": 7.11, "b": 7.937, "c": 9.643, "alpha": 84.15, "beta": 77.32, "gamma": 67.41}, "sites": [["Hg", "2i", 0.2485, 0.0742, 0.1573], ["C", "2i", 0.0753, 0.6727, 0.2884], ["C", "2i", 0.1194, 0.5097, 0.2236], ["C", "2i", 0.1475, 0.6668, 0.412], ["C", "2i", 0.2608, 0.4987, 0.467], ["C", "2i", 0.2941, 0.3422, 0.3963], ["C", "2i", 0.4039, 0.1599, 0.4523], ["N", "2i", 0.2248, 0.348, 0.2766], ["N", "2i", 0.3614, 0.0205, 0.4183], ["N", "2i", 0.4595, 0.857, 0.466], ["H", "2i", -0.0133, 0.8006, 0.2411], ["H", "2i", 0.0677, 0.5091, 0.1259], ["H", "2i", 0.1167, 0.7907, 0.466], ["H", "2i", 0.3183, 0.4877, 0.564], ["I", "2i", 0.1678, 0.8016, 0.8265], ["I", "2i", 0.4248, 0.253, 0.8876]], "relaxed_in": "r²SCAN+rVV10", "starting_structure": "a measured one from the Crystallography Open Database"}, "ground_state": {"method": "r²SCAN+rVV10", "program": "dft", "energy_above_hull_meV_per_atom": 293, "band_gap_eV": 1.2, "band_gap_with_spin_orbit_eV": 1.07, "magnetic_order": "none"}, "notes_on_the_results": {"notes": ["The remaining notes are on the crystal's structure and ground state.", "Its volume ends 5% smaller than in the measured structure from which it began. The calculation leaves out thermal and zero-point expansion."]}, "run_times": {"this_property": ["HSE06 single point with band energies (32 atoms, 36 k-points, bands at 6 k-points): 43 s on 32 vCPUs (AMD EPYC).", "HSE06 single point with band energies (32 atoms, 12 k-points, bands at 2 k-points): 38 s on 16 vCPUs (AMD EPYC).", "HSE06+SOC single point with band energies (32 atoms, 12 k-points, bands at 2 k-points): 3.0 min on 32 vCPUs (AMD EPYC).", "Together these used 2.2 vCPU-hours."]}}